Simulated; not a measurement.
{"property": "migration barrier of a dopant or an impurity", "host": "Si", "host_structure": "diamond-cubic", "guest": "Pt", "defect": "interstitial Pt", "charge": 0, "unpaired_electrons": 0, "choice_of_charge": "A rough first look in r²SCAN tried the charges +2, +1 and 0, and set aside +2, for which it had no lowest form that held its carriers. This one was taken as the lowest of the rest over part of the gap. It needn't be the stable one at a given Fermi level.", "definition": "The highest point of the lowest path that was found on which the guest can travel without end in at least one direction, counted from the defect's lowest form (a form is a relaxed local minimum), at a fixed charge and spin. As for diffusion in equilibrium, the path needn't pass through that form, though a guest that starts there has to get out of it first. The guest may take a host atom's site while that atom stays beside it (within 3.3 Å for the lowest form, unless the path has a lower one, and about 4.7 Å on the way, or 0.3 Å more in the larger cell). It leaves out the energy to form the defect, and any trapping at others.", "method": "Plane-wave PAW DFT in our DFT code, on the host's r²SCAN lattice, with the supercell fixed and all atoms free. Forms were relaxed from many starts and joined by climbing-image elastic bands, in r²SCAN at 420 eV, in 64 sites with 2×2×2 k-points. The search then went on from its low forms and hops in 216 sites with one mean-value k-point. In all it took 37 relaxations and 12 bands in r²SCAN. r²SCAN's barrier is from single points on the deciding structures, at 520 eV with 2×2×2 k-points. HSE06's adds to each of those the change from r²SCAN to HSE06 in the 64-site cell, where both relaxed the forms and the bands. HSE06 had no search of its own. The barrier has no spin polarisation. Single points at 420 eV, with the searches' k-points, then tested the lowest form and the highest saddle against r²SCAN's triplet and, if that lay under 2.5 eV above, against a start with opposite spins. Warnings about magnetism can come from those. There is no zero-point, thermal, spin–orbit or added dispersion term.", "known_errors": "Against measured barriers of interstitials, r²SCAN missed 13 in covalent semiconductors, mostly silicon, by 0.11 eV on average (at worst 0.75 too low); 5 of H, Li and He in TiO₂, SnO₂ and In₂O₃ by 0.42 eV on average (at worst 1.15 too low); and 10 loosely measured ones, most in nitrides, by 0.43 eV on average (at worst 1.15 too low). HSE06 did about as well. None was of a halogen or in HfO₂, ZrO₂ or Al₂O₃, and a measured barrier can include trapping or be along a harder direction. The search can miss a lower form or path. A second one, with other random starts and twice the effort, moved 3 of 97 barriers by over 0.1 eV. VASP, on the same structures, came within 0.02 eV of 18 r²SCAN barriers of closed-shell defects in hosts with a gap, on average, and 0.11 at worst.", "migration_barrier_eV": {"r2SCAN": 0.27, "HSE06": 0.28}, "r2SCAN_barrier_is_for_travel": "in all three dimensions", "directions": {"about": "These are r²SCAN's as relaxed, and those by extent count from form A. Directions and planes are in the conventional cell, and stand for their equivalents, which together may span more dimensions than one path does. All but the lowest had a lighter search, and so are upper bounds.", "r2SCAN_barriers_by_extent_of_travel_eV": {"in all three dimensions": 0.28}}, "path": {"about": "Structures and energies here are r²SCAN's as relaxed, before the final single points, and energies count from form A. A letter stands for all of a form's copies by symmetry, and a hop may be taken either way. Up to five of the lowest forms are listed, with those on the path. Other atoms than those named may lie well off their sites.", "forms": {"A": {"r2SCAN_energy_eV": 0.0, "is": "Pt between the sites. Nearest to the guest are 6 Si at 2.40 to 2.41 Å."}}, "hops": [{"hop": 1, "between": ["A", "A"], "largest_moves": "Pt by 1.9 Å", "r2SCAN_energies_along_it_eV": [0.03, 0.11, 0.28, 0.18, 0.02, 0.01], "is_the_highest": true}], "a_sequence_of_hops_that_repeats": [1], "at_the_highest_saddle": "Nearest to the guest are 9 Si at 2.37 to 2.86 Å."}, "r2SCAN_as_relaxed_by_sites_in_the_supercell_eV": {"64": 0.27, "216": 0.28, "64, for the larger cell's form and saddle": 0.27}, "structures": {"about": "The cells are the host's r²SCAN ones. The atoms are those within 4.5 Å of the guest, in Å from it, as r²SCAN relaxed them. The saddle needn't lie beside the lowest form.", "space_group": "Fd-3m (227)", "conventional_cell_ang": [[5.444, 0.0, 0.0], [0.0, 5.444, 0.0], [0.0, 0.0, 5.444]], "supercell_ang": [[0.0, -16.332, 0.0], [-16.332, 0.0, 0.0], [0.0, 0.0, -16.332]], "lowest_form": ["Pt 0.00 0.00 0.00", "Si -0.73 -0.72 -2.17", "Si -0.73 2.17 0.72", "Si 0.72 -2.18 -0.70", "Si 0.72 0.70 2.18", "Si 2.17 -0.73 0.73", "Si -2.18 0.72 -0.72", "Si 2.01 2.01 -2.01", "Si -2.02 -2.02 2.02", "Si 0.67 0.67 -3.44", "Si 0.67 3.44 -0.67", "Si 3.44 0.67 -0.67", "Si -3.45 -0.68 0.68", "Si -0.68 -3.45 0.68", "Si -0.68 -0.68 3.45"], "highest_saddle": ["Pt 0.00 0.00 0.00", "Si -1.39 -1.43 -1.29", "Si 1.53 1.50 -1.20", "Si -1.27 1.46 1.61", "Si 1.49 -1.30 1.60", "Si 0.08 0.05 -2.55", "Si -2.63 0.04 0.18", "Si 0.07 -2.66 0.18", "Si 0.13 2.82 0.21", "Si 2.85 0.09 0.21", "Si 0.11 0.08 2.97", "Si -1.26 1.43 -3.88", "Si 1.47 -1.30 -3.88", "Si -3.98 1.43 -1.16", "Si 1.46 -4.01 -1.17", "Si -3.98 -1.30 1.56", "Si -1.27 -4.01 1.56", "Si -1.26 4.15 -1.16"]}, "warnings_in_any_run_including_those_set_aside": {"cutoff_below_recommended": "The cutoff of 420 eV is below the recommended 500 eV.", "lost_moment": "An atom or the cell lost its initial magnetic moment.", "neb_end_point": "The last end point has a residual force of 0.0772 eV/Å, so the barrier from this end point is underestimated."}, "run_times": ["a first look at one charge, with several r²SCAN relaxations side by side, in our DFT code (65 atoms): 379 s on 16 vCPUs (AMD EPYC).", "a stretch of the search, which is many r²SCAN relaxations and elastic bands, in our DFT code, 2 runs (65 to 217 atoms): 972 to 1,669 s each on 16 vCPUs (AMD EPYC).", "r²SCAN single point, in our DFT code, 2 runs (65 atoms): 26 to 30 s each on 16 vCPUs (AMD EPYC).", "r²SCAN single point, at the higher cutoff and on the finer mesh, in our DFT code, 2 runs (217 atoms): 141 to 182 s each on 16 vCPUs (AMD EPYC).", "relaxations in r²SCAN and then in HSE06, in our DFT code (65 atoms): 111 s on 16 vCPUs (AMD EPYC).", "elastic bands in r²SCAN and then in HSE06, with their ends' relaxations, in our DFT code (65 atoms): 293 s on 16 vCPUs (AMD EPYC).", "HSE06 single point, in our DFT code (65 atoms): 74 s on 16 vCPUs (AMD EPYC).", "r²SCAN single points that test a closed shell against spin-polarised states, in our DFT code (217 atoms): 342 s on 16 vCPUs (AMD EPYC).", "r²SCAN and HSE06 single points that test a closed shell against spin-polarised states, in our DFT code, 2 runs (65 atoms): 508 to 571 s each on 16 vCPUs (AMD EPYC)."]}